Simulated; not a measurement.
{"formula": "Ca4Ta2O9", "space_group": "P2_1/c", "property": "point defect", "of": {"defect": "interstitial Ta"}, "method": {"name": "DD-RSH-CAM supercell at one k-point, with the atoms held where r²SCAN left them after a search in PBEsol, and corrected for its size", "program": "VASP 6.6.1, with our DFT code for the band gap and the permittivities, and pydefect 0.10.1 for the correction"}, "notes": ["Charges from +5 to +1 were calculated, in a supercell of 120 atoms whose images lie 11.0 Å apart. There, at one mean-value k-point, away from Γ, VASP relaxed 15 defect structures with PBEsol, and then, with r²SCAN, the best at each charge that the defect held. A relaxation stops, often at its first step in the second functional, once it is predicted to gain under 4 meV more in the first or 8 meV in the second, and that gain is counted. One that runs out of steps may have up to 50 meV left. The size correction (after Kumagai and Oba) uses a static permittivity of 19 to 36 by axis.", "VASP then ran DD-RSH-CAM on five of the defect's structures and on the perfect cell, with the atoms held. Those are the states that were stable in r²SCAN or might become so, with any other spin that lay lowest in PBEsol but that neither of the two could hold, and the hybrid hasn't tested any other charge. The valence-band top is the perfect cell's highest level, moved by r²SCAN's step from its k-point to the true top, and the gap of 7.0 eV is DD-RSH-CAM's by our DFT code. These values leave out spin–orbit coupling, which narrows the ground state's gap by 0.05 eV. DD-RSH-CAM's share of exact exchange falls from 100% at short range to 25% at long range, which is the inverse of the crystal's electronic permittivity, and is half way between at 0.3 Å. Where a band edge is made of d levels whose shell isn't full, DD-RSH-CAM's gap can be far too wide: by 1 to 3 eV in the monoxides from MnO to NiO (Liu et al., 2020, J. Phys.: Condens. Matter 32, 015502). In our tests it is 0.7 eV too wide in TiO₂, whose shell is empty, and in LiCoO₂, whose cobalt has no moment, it is 6.5 eV where HSE06 gives 4.2.", "Each charge's spin was chosen at a k-point that splits degenerate levels, and in PBEsol unless another came close there, so a higher one may be the true one. Only its likeliest places were calculated, so a lower one may have been missed. Only the nearest neighbours are listed, so longer bonds may be left out.", "The remaining notes are on the crystal's structure and ground state.", "In a wide-gap oxide of Ti, V, Nb, Ta, Mo or W, the gap in r²SCAN is typically 0 to 15% below the measured edge of absorption, by our tests."], "caution": "Some of these results are doubtful; see the notes after them.", "structure": {"cell": {"a": 9.807, "b": 5.519, "c": 17.046, "beta": 124.04}, "sites": [["Ca", "2a", 0, 0, 0], ["Ca", "2d", 0.5, 0, 0.5], ["Ca", "4e", 0.0463, 0.0196, 0.395], ["Ca", "4e", 0.2855, 0.5033, 0.7709], ["Ca", "4e", 0.3773, 0.0183, 0.0715], ["Ta", "4e", 0.174, 0.5079, 0.3358], ["Ta", "4e", 0.3322, 0.5105, 0.1641], ["O", "4e", 0.0458, 0.699, 0.7498], ["O", "4e", 0.1226, 0.6154, 0.4238], ["O", "4e", 0.172, 0.1702, 0.5533], ["O", "4e", 0.1979, 0.7039, 0.6293], ["O", "4e", 0.2236, 0.0923, 0.735], ["O", "4e", 0.2638, 0.2103, 0.4038], ["O", "4e", 0.378, 0.6783, 0.3987], ["O", "4e", 0.4434, 0.6183, 0.1069], ["O", "4e", 0.48, 0.2089, 0.2176]], "relaxed_in": "r²SCAN", "starting_structure": "a calculated one from the Materials Project"}, "values": {"host_band_gap_eV": 7.04, "stable_charges": null, "transition_levels": [{"charges": "+5/+4", "above_valence_band_eV": 4.45, "below_conduction_band_eV": 2.59}, {"charges": "+4/+1", "above_valence_band_eV": null, "below_conduction_band_eV": null}, {"charges": "+1/0", "above_valence_band_eV": null, "below_conduction_band_eV": null}]}, "ground_state": {"method": "r²SCAN", "program": "our DFT code", "energy_above_hull_meV_per_atom": 0, "magnetic_order": "none"}, "notes_on_the_results": {"notes": ["The study in r²SCAN has these doubts. The closed shell at a charge of +3 came out unstable beside a stable open one, from whose structure it wasn't started. So a lower form or spin of it may have been missed, and its energy and levels aren't settled. No charge more negative than +1 was calculated. The defect may rearrange again to take more carriers, so which of those are stable isn't known. The hybrid ran only on its structures, so a level beside a charge of +3 and 0 isn't settled here either.", "As the Fermi level rises through the gap, the defect's charge seems to go from +5 to +4, then +1, then 0. (+5/+4) lies 4.45 eV above the valence-band top and 2.59 eV below the conduction-band bottom. (+4/+1) isn't settled, and came out 5.48 eV above the valence-band top and 1.56 eV below the conduction-band bottom. It takes more than one electron at once (negative U), and there the charge +3 lies 0.29 eV higher and +2 lies 0.26 eV higher. (+1/0) isn't settled: at a charge of 0, its electron might trap itself in so polar a crystal, and no distortion that would trap it was calculated. It isn't known whether the defect can turn negative.", "Counting from the valence-band top, the study from r²SCAN's energies, in HSE06's gap of 5.6 eV, has (+5/+4) at 3.63 eV; (+4/+1) at 4.46 eV; (+1/0) not settled. That puts (+5/+4) 1.95 eV and (+4/+1) 1.11 eV below HSE06's conduction-band bottom. Not all of that study's levels are settled.", "At a charge of +4, with one unpaired electron and 79% of the atoms' spin on one Ta, it has 5 O at 1.90 to 2.17 Å, and one Ca atom has moved 1.2 Å away from it. At a charge of +1, it has 3 O at 1.86 to 2.22 Å, and one O atom has moved 1.0 Å off its site. At a charge of +5, it has 5 O at 1.85 to 2.09 Å, and one Ca atom has moved 1.2 Å away from it.", "At a charge of +5, DD-RSH-CAM leaves a force of 1.2 eV/Å, net of any in the perfect cell, on an atom, so that state might gain up to some tenths of an eV by relaxing.", "Where Ta has a partly filled d or f shell, its levels are less sure, since its structures and spins come from semilocal functionals, and a hybrid too can misplace such a shell. At a charge of +5 the correction for the cell's size is 1.9 eV. It takes the charge as a point, and hasn't been tested here at so high a charge, so what rests on that state is less sure than usual."], "on_the_method": {"known_error": "This sort of defect wasn't checked systematically, but donors' levels deeper than 0.1 eV were 0.4 eV from measured ones on average, and anion vacancies' 0.2 eV."}}, "run_times": {"this_property": ["Our DFT code, r²SCAN DFPT permittivity and Born charges with their ground state (60 atoms, 16 k-points, further k-points of its own for the field's response): 60 s on 16 vCPUs (AMD EPYC).", "Our DFT code, RPA@r²SCAN dielectric matrix at one q-point with its ground state (60 atoms, 2 k-points, 3,189 empty bands, 100 eV screening cutoff): 7.4 min on 16 vCPUs (AMD EPYC).", "Our DFT code, DD-RSH-CAM single point (60 atoms, 8 k-points): 5.0 min on 32 vCPUs (AMD EPYC).", "Our DFT code, DD-RSH-CAM's screened stand-in single point with band energies (60 atoms, 8 k-points, bands at 3 k-points): 7.3 min on 32 vCPUs (AMD EPYC).", "Our DFT code, r²SCAN single point (60 atoms, 16 k-points): 13 s on 16 vCPUs (AMD EPYC).", "Our DFT code, HSE06 single point with band energies (60 atoms, 8 k-points, bands at 3 k-points): 5.3 min on 32 vCPUs (AMD EPYC).", "Our DFT code, r²SCAN single point with band energies (60 atoms, 30 k-points, bands at 4 k-points): 22 s on 16 vCPUs (AMD EPYC).", "Our DFT code, r²SCAN DFPT Γ-point phonons, permittivity and Born charges with their ground state (60 atoms, 16 k-points, further k-points of its own for the field's response): 6.3 min on 16 vCPUs (AMD EPYC).", "pydefect, finite-size charge corrections, 25 runs: 2 to 3 s each on 4 vCPUs (AMD EPYC), summing to 63 s.", "Its runs, timed or not, include those on the perfect crystal, and the semilocal search for the defect's structures."]}}